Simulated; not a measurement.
{"material": "W(110) on Ti-ended Ti₅Si₃(10−11) (Mn₅Si₃ structure)", "family": "metal films on silicides and a germanide", "design": {"metal": "W(110)", "substrate": "Ti5Si3(10-11):Ti"}, "interface": "W(110) on Ti-ended Ti₅Si₃(10−11) (Mn₅Si₃ structure)", "metal_structure": "bcc", "model": "A clean film on a clean face, at 0 K. It is strained to a common cell with at least six of its atoms to a layer, and never to a smaller one or a multiple of that, even where the two lattices match, so it usually meets the face at many different sites. The work of adhesion is the work to part them, or twice the metal's surface energy if that is less. The contact angle follows from it by the Young–Dupré equation.", "method": "r²SCAN+rVV10 with PAW at 450 eV, in the DFT code. The learned potential PET-MAD searched for the face's reconstruction and the film's placing, and DFT relaxed the lowest that it found, with the ceramic's lower half held and the film's outer layers rigid. There is no dipole correction. Each material's crystal and surface energy, and an insulator's band edges, were calculated once beforehand, and aren't among this design's timed runs.", "check_against_measurements": {"summary": "No measurement of wetting was found for these crystals, so the values are unchecked. On insulating oxides and halides, the same method's changes were 0.73 J/m² off, against 0.84 for predicting none.", "properties": {}}, "warnings": ["This face's ending names its highest atoms, or an ionic crystal's highest cation, which needn't make up its whole outer plane."], "work_of_adhesion_J_per_m2": 4.45, "work_to_part_J_per_m2": 4.45, "work_to_part_before_sides_relax_J_per_m2": 5.22, "work_to_part_by_PET_MAD_J_per_m2": 4.09, "given_back_as_sides_relax_J_per_m2": {"film": 0.39, "ceramic": 0.37}, "contact_angle_degrees": 82, "metal_surface_energy_J_per_m2": 3.91, "ceramic_surface_energy_mean_of_both_faces_J_per_m2": 2.6, "first_layer_above_highest_ceramic_atom_angstrom": 1.91, "first_layer_to_nearest_ceramic_atom": {"W–Ti": {"least_angstrom": 2.3, "mean_angstrom": 2.74, "film_atoms": 18, "film_atoms_near_the_least": 6, "near_means_within_angstrom": 0.35}, "W–Si": {"least_angstrom": 2.42, "mean_angstrom": 2.95, "film_atoms": 18, "film_atoms_near_the_least": 8, "near_means_within_angstrom": 0.35}}, "in_the_top_angstrom_of_a_cell_of_the_bare_face": "5 Ti and 2 Si", "area_angstrom2": 122.1, "film_principal_strains": [-0.0001, -0.0402], "angle_as_laid_between_film_shortest_in_plane_bond_and_face_shortest_repeat_degrees": 20.2, "k_mesh": [4, 2, 1], "crystals": ["Ti₅Si₃ is indexed in P63/mcm, with a = 7.432 Å, c = 5.100 Å, as DFT relaxed it. It started from the Crystallography Open Database's entry 1541130, which PET-MAD relaxed first."], "structure_relaxed_by_PET_MAD": {"cell_angstrom": [[3.064, -6.771, 0.0], [14.963, 6.771, 0.0], [0.0, 0.0, 30.667]], "elements": ["Ti", "Ti", "Ti", "Ti", "Si", "Si", "Ti", "Ti", "Ti", "Ti", "Si", "Si", "Ti", "Ti", "Si", "Si", "Ti", "Ti", "Ti", "Ti", "Si", "Si", "Ti", "Ti", "Ti", "Ti", "Si", "Si", "Ti", "Ti", "Si", "Si", "Ti", "Ti", "Ti", "Ti", "Si", "Si", "Ti", "Ti", "Ti", "Ti", "Si", "Si", "Ti", "Ti", "Si", "Si", "Ti", "Ti", "Ti", "Ti", "Si", "Si", "Ti", "Ti", "Ti", "Ti", "Si", "Si", "Ti", "Ti", "Si", "Si", "Ti", "Ti", "Ti", "Ti", "Si", "Si", "Ti", "Ti", "Ti", "Ti", "Si", "Si", "Ti", "Ti", "Si", "Si", "Ti", "Ti", "Ti", "Ti", "Si", "Si", "Ti", "Ti", "Ti", "Ti", "Si", "Si", "Ti", "Ti", "Si", "Si", "W", "W", "W", "W", "W", "W", "W", "W", "W", "W", "W", "W", "W", "W", "W", "W", "W", "W", "W", "W", "W", "W", "W", "W", "W", "W", "W", "W", "W", "W", "W", "W", "W", "W", "W", "W", "W", "W", "W", "W", "W", "W", "W", "W", "W", "W", "W", "W", "W", "W", "W", "W", "W", "W", "W", "W", "W", "W", "W", "W", "W", "W", "W", "W", "W", "W", "W", "W", "W", "W", "W", "W"], "positions_angstrom": [[11.481, 4.211, 16.366], [5.282, -2.799, 16.486], [16.322, 3.796, 16.203], [10.267, -2.175, 16.251], [14.423, 0.012, 16.244], [5.176, -0.27, 16.095], [16.9, -0.669, 16.179], [8.032, -0.387, 16.197], [9.113, 2.547, 15.889], [3.303, -4.904, 15.871], [10.56, 0.499, 16.381], [1.528, -0.388, 16.175], [12.606, 1.712, 15.726], [6.379, -5.292, 15.715], [13.84, 3.77, 15.38], [7.862, -3.025, 16.022], [12.44, -1.34, 14.933], [3.362, -1.593, 14.733], [15.36, 1.821, 14.628], [6.369, 1.825, 15.396], [10.781, 3.344, 14.091], [4.883, -3.602, 14.133], [12.275, 5.59, 14.107], [6.42, -1.413, 14.198], [15.336, 4.92, 13.771], [9.237, -2.019, 13.761], [17.285, 0.487, 13.776], [8.127, 0.578, 13.851], [10.738, 0.745, 13.784], [1.874, 0.694, 13.591], [13.374, 0.477, 13.389], [4.514, 0.408, 13.567], [8.47, 2.904, 12.869], [2.575, -3.921, 12.866], [13.079, 2.931, 12.885], [7.181, -3.945, 12.843], [11.286, -1.39, 12.316], [2.296, -1.456, 12.223], [13.871, -1.797, 12.128], [4.868, -1.839, 12.177], [15.341, 0.842, 11.804], [6.335, 0.87, 11.847], [13.411, 5.203, 11.808], [7.438, -1.592, 11.818], [9.352, 0.186, 11.559], [0.391, 0.17, 11.487], [10.757, 2.397, 11.52], [4.83, -4.38, 11.48], [15.363, 3.892, 10.842], [9.413, -2.878, 10.842], [12.389, 0.508, 10.842], [3.375, 0.508, 10.842], [16.982, 1.991, 10.234], [7.968, 1.991, 10.234], [12.412, -2.539, 10.189], [3.399, -2.539, 10.189], [12.416, 3.558, 9.853], [6.466, -3.212, 9.853], [14.334, -0.794, 9.799], [5.32, -0.794, 9.799], [13.876, 6.239, 9.484], [7.926, -0.532, 9.484], [10.522, -0.913, 9.426], [1.508, -0.913, 9.426], [14.673, 1.546, 8.8], [5.66, 1.546, 8.8], [10.206, 1.57, 8.846], [4.256, -5.201, 8.846], [14.302, 3.977, 8.15], [8.352, -2.794, 8.15], [10.954, -3.182, 8.166], [1.94, -3.182, 8.166], [12.413, -0.475, 7.784], [3.4, -0.475, 7.784], [10.524, 3.932, 7.892], [4.575, -2.839, 7.892], [15.479, -1.081, 7.456], [6.465, -1.081, 7.456], [16.929, 1.095, 7.441], [7.916, 1.095, 7.441], [12.43, 2.54, 6.953], [6.48, -4.231, 6.953], [9.557, -0.859, 6.923], [0.543, -0.859, 6.923], [14.038, 0.689, 6.247], [5.025, 0.689, 6.247], [15.476, 2.793, 6.05], [6.462, 2.793, 6.05], [9.657, 2.32, 6.084], [3.708, -4.45, 6.084], [11.524, -2.214, 5.814], [2.51, -2.214, 5.814], [10.97, 4.899, 5.5], [5.021, -1.872, 5.5], [13.635, 4.437, 5.65], [7.685, -2.334, 5.65], [19.837, 1.155, 18.297], [17.959, 2.996, 18.407], [19.145, -1.874, 18.453], [22.295, 2.157, 18.256], [20.425, 4.061, 18.772], [21.596, -0.829, 18.054], [24.803, 3.126, 18.321], [22.931, 5.021, 18.455], [24.151, 0.195, 18.372], [27.313, 4.292, 18.323], [25.412, 6.111, 18.508], [26.65, 1.269, 18.329], [29.849, 5.562, 18.481], [27.875, 7.313, 18.288], [29.137, 2.421, 18.319], [17.393, 0.049, 18.492], [30.454, 8.535, 18.002], [31.676, 3.662, 18.172], [19.507, -0.499, 20.662], [17.632, 1.392, 20.676], [15.757, 3.24, 20.61], [21.981, 0.606, 20.596], [20.134, 2.473, 20.732], [18.246, 4.41, 20.696], [24.488, 1.723, 20.622], [22.659, 3.587, 20.687], [20.784, 5.532, 20.763], [26.99, 2.831, 20.624], [25.137, 4.696, 20.69], [23.282, 6.616, 20.677], [29.484, 3.972, 20.647], [27.635, 5.854, 20.656], [25.78, 7.731, 20.643], [31.958, 5.113, 20.673], [30.109, 7.027, 20.628], [28.273, 8.879, 20.554], [19.819, 0.981, 22.932], [17.966, 2.862, 22.932], [19.177, -2.028, 22.932], [22.312, 2.11, 22.932], [20.46, 3.99, 22.932], [21.671, -0.9, 22.932], [24.806, 3.238, 22.932], [22.954, 5.119, 22.932], [24.165, 0.229, 22.932], [27.3, 4.367, 22.932], [25.448, 6.248, 22.932], [26.659, 1.357, 22.932], [29.794, 5.495, 22.932], [27.942, 7.376, 22.932], [29.153, 2.486, 22.932], [17.325, -0.147, 22.932], [30.436, 8.504, 22.932], [31.647, 3.614, 22.932], [19.498, -0.523, 25.167], [17.645, 1.357, 25.167], [15.793, 3.238, 25.167], [21.992, 0.605, 25.167], [20.139, 2.486, 25.167], [18.287, 4.367, 25.167], [24.486, 1.734, 25.167], [22.633, 3.614, 25.167], [20.781, 5.495, 25.167], [26.98, 2.862, 25.167], [25.127, 4.743, 25.167], [23.274, 6.624, 25.167], [29.474, 3.99, 25.167], [27.621, 5.871, 25.167], [25.768, 7.752, 25.167], [31.967, 5.119, 25.167], [30.115, 7.0, 25.167], [28.262, 8.88, 25.167]]}, "structure_relaxed_by_DFT": {"cell_angstrom": [[3.064, -6.771, 0.0], [14.963, 6.771, 0.0], [0.0, 0.0, 30.667]], "elements": ["Ti", "Ti", "Ti", "Ti", "Si", "Si", "Ti", "Ti", "Ti", "Ti", "Si", "Si", "Ti", "Ti", "Si", "Si", "Ti", "Ti", "Ti", "Ti", "Si", "Si", "Ti", "Ti", "Ti", "Ti", "Si", "Si", "Ti", "Ti", "Si", "Si", "Ti", "Ti", "Ti", "Ti", "Si", "Si", "Ti", "Ti", "Ti", "Ti", "Si", "Si", "Ti", "Ti", "Si", "Si", "Ti", "Ti", "Ti", "Ti", "Si", "Si", "Ti", "Ti", "Ti", "Ti", "Si", "Si", "Ti", "Ti", "Si", "Si", "Ti", "Ti", "Ti", "Ti", "Si", "Si", "Ti", "Ti", "Ti", "Ti", "Si", "Si", "Ti", "Ti", "Si", "Si", "Ti", "Ti", "Ti", "Ti", "Si", "Si", "Ti", "Ti", "Ti", "Ti", "Si", "Si", "Ti", "Ti", "Si", "Si", "W", "W", "W", "W", "W", "W", "W", "W", "W", "W", "W", "W", "W", "W", "W", "W", "W", "W", "W", "W", "W", "W", "W", "W", "W", "W", "W", "W", "W", "W", "W", "W", "W", "W", "W", "W", "W", "W", "W", "W", "W", "W", "W", "W", "W", "W", "W", "W", "W", "W", "W", "W", "W", "W", "W", "W", "W", "W", "W", "W", "W", "W", "W", "W", "W", "W", "W", "W", "W", "W", "W", "W"], "positions_angstrom": [[11.422, 4.194, 16.327], [5.255, -2.795, 16.441], [16.3, 3.772, 16.203], [10.309, -2.193, 16.263], [14.353, -0.02, 16.23], [5.143, -0.272, 16.101], [16.872, -0.663, 16.163], [7.994, -0.386, 16.206], [9.097, 2.506, 15.828], [3.332, -4.92, 15.824], [10.546, 0.474, 16.36], [1.52, -0.424, 16.166], [12.559, 1.698, 15.687], [6.335, -5.287, 15.712], [13.81, 3.767, 15.389], [7.868, -3.012, 15.986], [12.413, -1.419, 14.782], [3.336, -1.633, 14.707], [15.329, 1.806, 14.62], [6.381, 1.814, 15.407], [10.777, 3.289, 14.049], [4.866, -3.616, 14.092], [12.255, 5.576, 14.104], [6.406, -1.398, 14.194], [15.335, 4.913, 13.776], [9.247, -1.965, 13.76], [17.273, 0.488, 13.786], [8.144, 0.578, 13.86], [10.748, 0.72, 13.758], [1.872, 0.681, 13.576], [13.361, 0.474, 13.37], [4.528, 0.431, 13.612], [8.454, 2.885, 12.825], [2.56, -3.937, 12.826], [13.085, 2.929, 12.874], [7.181, -3.932, 12.85], [11.282, -1.403, 12.292], [2.285, -1.469, 12.217], [13.874, -1.814, 12.122], [4.86, -1.829, 12.174], [15.351, 0.842, 11.811], [6.33, 0.853, 11.842], [13.415, 5.2, 11.816], [7.436, -1.597, 11.822], [9.345, 0.187, 11.55], [0.38, 0.172, 11.483], [10.772, 2.398, 11.531], [4.846, -4.379, 11.497], [15.363, 3.892, 10.842], [9.413, -2.878, 10.842], [12.389, 0.508, 10.842], [3.375, 0.508, 10.842], [16.982, 1.991, 10.234], [7.968, 1.991, 10.234], [12.412, -2.539, 10.189], [3.399, -2.539, 10.189], [12.416, 3.558, 9.853], [6.466, -3.212, 9.853], [14.334, -0.794, 9.799], [5.32, -0.794, 9.799], [13.876, 6.239, 9.484], [7.926, -0.532, 9.484], [10.522, -0.913, 9.426], [1.508, -0.913, 9.426], [14.673, 1.546, 8.8], [5.66, 1.546, 8.8], [10.206, 1.57, 8.846], [4.256, -5.201, 8.846], [14.302, 3.977, 8.15], [8.352, -2.794, 8.15], [10.954, -3.182, 8.166], [1.94, -3.182, 8.166], [12.413, -0.475, 7.784], [3.4, -0.475, 7.784], [10.524, 3.932, 7.892], [4.575, -2.839, 7.892], [15.479, -1.081, 7.456], [6.465, -1.081, 7.456], [16.929, 1.095, 7.441], [7.916, 1.095, 7.441], [12.43, 2.54, 6.953], [6.48, -4.231, 6.953], [9.557, -0.859, 6.923], [0.543, -0.859, 6.923], [14.038, 0.689, 6.247], [5.025, 0.689, 6.247], [15.476, 2.793, 6.05], [6.462, 2.793, 6.05], [9.657, 2.32, 6.084], [3.708, -4.45, 6.084], [11.524, -2.214, 5.814], [2.51, -2.214, 5.814], [10.97, 4.899, 5.5], [5.021, -1.872, 5.5], [13.635, 4.437, 5.65], [7.685, -2.334, 5.65], [19.835, 1.143, 18.286], [17.943, 2.974, 18.382], [19.139, -1.864, 18.442], [22.293, 2.154, 18.235], [20.423, 4.021, 18.734], [21.613, -0.853, 18.124], [24.799, 3.124, 18.322], [22.93, 5.015, 18.437], [24.153, 0.186, 18.38], [27.301, 4.301, 18.331], [25.406, 6.127, 18.506], [26.647, 1.277, 18.313], [29.831, 5.541, 18.466], [27.871, 7.315, 18.308], [29.129, 2.432, 18.318], [17.369, 0.053, 18.477], [30.436, 8.544, 18.069], [31.663, 3.67, 18.192], [19.497, -0.482, 20.632], [17.622, 1.407, 20.646], [15.748, 3.251, 20.586], [21.973, 0.614, 20.58], [20.126, 2.475, 20.703], [18.235, 4.414, 20.656], [24.483, 1.726, 20.602], [22.649, 3.59, 20.663], [20.769, 5.53, 20.703], [26.972, 2.837, 20.603], [25.121, 4.704, 20.665], [23.269, 6.616, 20.646], [29.473, 3.972, 20.623], [27.624, 5.859, 20.643], [25.768, 7.745, 20.62], [31.951, 5.126, 20.646], [30.106, 7.032, 20.603], [28.264, 8.882, 20.545], [19.808, 0.984, 22.908], [17.955, 2.865, 22.908], [19.166, -2.025, 22.908], [22.302, 2.112, 22.908], [20.449, 3.993, 22.908], [21.66, -0.897, 22.908], [24.796, 3.241, 22.908], [22.943, 5.122, 22.908], [24.154, 0.232, 22.908], [27.289, 4.369, 22.908], [25.437, 6.25, 22.908], [26.648, 1.36, 22.908], [29.783, 5.498, 22.908], [27.931, 7.379, 22.908], [29.142, 2.488, 22.908], [17.314, -0.145, 22.908], [30.425, 8.507, 22.908], [31.636, 3.617, 22.908], [19.487, -0.521, 25.143], [17.634, 1.36, 25.143], [15.782, 3.241, 25.143], [21.981, 0.608, 25.143], [20.128, 2.488, 25.143], [18.276, 4.369, 25.143], [24.475, 1.736, 25.143], [22.622, 3.617, 25.143], [20.77, 5.498, 25.143], [26.969, 2.865, 25.143], [25.116, 4.745, 25.143], [23.264, 6.626, 25.143], [29.463, 3.993, 25.143], [27.61, 5.874, 25.143], [25.758, 7.755, 25.143], [31.956, 5.122, 25.143], [30.104, 7.002, 25.143], [28.251, 8.883, 25.143]]}, "run_times": ["search of a film's placings with PET-MAD (168 atoms): 156 s on 16 vCPUs (Intel Xeon).", "r²SCAN+rVV10 relaxation of a slab, 5 runs (72 to 168 atoms): 53 to 1,476 s each on 16 vCPUs (AMD EPYC, Intel Xeon)."]}